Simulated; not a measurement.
{"material": "Re₃B on 3C-SiC(110)", "family": "contacts to silicon carbide", "design": {"semiconductor": "3C-SiC", "face": "(110)", "contact": "Re3B"}, "name": "Re₃B on 3C-SiC(110)", "semiconductor": "3C-SiC", "semiconductor_face": "(110)", "contact": "Re3B", "contact_structure": "relaxed from COD 1511311", "contact_space_group": "Cmcm", "spin": "none, so any magnetic order is left out", "terminating_element": null, "segregated_element": null, "method": "Periodic cells of alternating semiconductor and contact, each with two interfaces and its own orientation of the contact, which takes the strain. The learned potential PET-MAD chose each cell's endings and arrangement. Our DFT code then relaxed all but the semiconductor's middle in r²SCAN (PAW, 480 eV). A barrier joins r²SCAN's Fermi level to the bulk's HSE06 band edges through the electrostatic potential in that middle, with spin–orbit coupling in the valence edge. It and the interface energy are means of the cell's two interfaces. The interface energy is against the bulk semiconductor and the strained contact, whose strain energy is the learned potential's, at the chemical potentials given, which are in the middle of any range that is left free, and against the pure element for any added atoms. That with no reservoir has each cell at the potentials that favour it least, of those that the two crystals allow. A relaxation has settled once its forces are under 0.12 eV/Å and the next step promises under 0.03 eV, or once they are under 0.35 eV/Å and two steps have gained under 0.03 eV.", "check_against_measurements": {"summary": "This method failed its comparison with measurements on such contacts. Against 8 published barriers of cleanly laid or reacted contacts on bare 6H-SiC, it was 0.39 eV off (root mean square), and 0.18 eV too high on average. Seven more, on oxygen-covered 3C-SiC, were 0.71 eV too low. Over all 15, the difference between two contacts was 0.51 eV off, which is worse than the 0.41 eV of predicting none, and had the right sign in only 12 of 23 pairs that differ by 0.2 eV or more. Most compounds, and interface energies, are unchecked. The calculated gaps are 0.11 to 0.14 eV under the measured ones in Hara's thesis (Kyoto University). So these values are this method's, and aren't known to be a real contact's.", "properties": {}}, "notes": ["with one cell, the barrier is that of the arrangement found, and another search could give a different one", "every interface is clean and at 0 K; the search lets the outer 3 to 4 Å of each crystal mix, which for a reactive metal can take up most or all of the contact, as that may be only 11 Å thick", "the search is short and can miss the lowest arrangement, and the barriers have no image lowering or band bending", "the k-mesh is shifted to leave out the zone's centre, so states at a band's very edge aren't sampled; a negative barrier means that the Fermi level lies in the band, and its size is rough", "VASP supplied the band edges' small steps from the k-mesh to the true extrema, and the spin–orbit shift"], "electron_barrier_eV": 1.07, "hole_barrier_eV": 1.15, "hse06_band_gap_eV": 2.22, "interface_energy_J_per_m2": 2.69, "interface_energy_with_no_reservoir_J_per_m2": 2.69, "values_are": "means over the cells", "cells_without_a_result": 0, "barrier_standard_error_eV": 0.27, "barrier_standard_error_is": "from the 0.27 eV by which such a contact's cells usually scatter", "chemical_potentials_against_the_elements_eV": {"Si": -0.36, "C": -0.36, "Re": -0.15, "B": -0.45}, "cells": [{"contact_face": "(001)", "contact_strains_percent": [6.2, -6.8], "area_angstrom2": 53.6, "formula": "C48B20Re60Si48", "electron_barrier_eV": 1.07, "hole_barrier_eV": 1.15, "interface_energy_J_per_m2": 2.69, "k_mesh": [4, 4, 1], "largest_force_eV_per_angstrom": 0.148, "relaxation_settled": true, "thickest_mixed_layer_angstrom": 0.0, "contact_atoms": 80, "contact_atoms_over_3.6_angstrom_from_the_semiconductors": 56, "structure_from_the_learned_potential": {"lattice_angstrom": [[6.157, 0.0, 0.0], [0.0, 8.707, 0.0], [-1.537, -2.185, 37.392]], "species": ["Re", "Re", "Re", "Re", "B", "B", "B", "B", "Re", "Re", "Re", "Re", "Re", "Re", "Re", "Re", "Si", "Si", "C", "C", "Si", "Si", "C", "C", "C", "C", "Si", "Si", "Si", "Si", "C", "C", "Si", "C", "Si", "C", "Si", "C", "Si", "C", "Si", "C", "Si", "C", "Si", "C", "Si", "C", "Si", "C", "Si", "C", "Si", "C", "Si", "C", "Si", "C", "Si", "C", "Si", "C", "Si", "C", "Si", "C", "Si", "C", "Si", "C", "Si", "C", "Si", "C", "Si", "C", "Si", "C", "Si", "C", "Si", "C", "Si", "C", "Si", "C", "Si", "C", "Si", "C", "Si", "C", "Si", "C", "Si", "C", "C", "C", "Si", "Si", "Si", "Si", "C", "C", "C", "C", "Si", "Si", "C", "C", "Si", "Si", "Re", "Re", "Re", "Re", "Re", "Re", "Re", "Re", "B", "B", "B", "B", "Re", "Re", "Re", "Re", "Re", "Re", "Re", "Re", "Re", "Re", "Re", "Re", "B", "B", "B", "B", "Re", "Re", "Re", "Re", "Re", "Re", "Re", "Re", "Re", "Re", "Re", "Re", "B", "B", "B", "B", "Re", "Re", "Re", "Re", "Re", "Re", "Re", "Re", "Re", "Re", "Re", "Re", "B", "B", "B", "B", "Re", "Re", "Re", "Re"], "cartesian_positions_angstrom": [[0.006, 4.413, -12.798], [3.086, 4.413, -12.798], [1.546, 0.046, -12.706], [4.624, 0.046, -12.706], [1.546, 3.513, -11.396], [4.624, 3.512, -11.395], [3.084, 7.829, -11.357], [0.005, 7.829, -11.357], [3.085, 1.883, -11.305], [0.007, 1.883, -11.305], [4.624, 6.164, -11.307], [1.545, 6.164, -11.307], [0.006, 4.378, -10.108], [3.085, 4.378, -10.108], [4.62, 8.662, -9.996], [1.542, 8.662, -9.996], [1.536, 6.471, -8.664], [4.615, 6.471, -8.664], [3.08, 7.752, -8.517], [0.002, 7.752, -8.517], [1.54, 2.039, -8.447], [4.619, 2.039, -8.447], [-0.0, 3.148, -8.431], [3.078, 3.147, -8.432], [4.616, 5.456, -7.006], [1.54, 5.455, -7.006], [3.078, 4.343, -6.981], [-0.001, 4.345, -6.981], [0.001, -0.003, -6.898], [3.08, -0.003, -6.898], [4.618, 1.06, -6.843], [1.54, 1.06, -6.843], [4.618, 6.518, -5.415], [3.078, 3.287, -5.392], [4.618, 2.195, -5.376], [3.078, 7.596, -5.378], [1.538, 6.518, -5.415], [6.157, 3.288, -5.393], [1.539, 2.195, -5.376], [6.157, 7.597, -5.378], [0.0, 0.0, -3.848], [4.618, 5.442, -3.848], [0.0, 4.354, -3.848], [4.618, 1.088, -3.848], [3.079, 0.0, -3.848], [1.539, 5.442, -3.848], [3.079, 4.354, -3.848], [1.539, 1.088, -3.848], [1.539, 2.177, -2.309], [0.0, 7.619, -2.309], [1.539, 6.531, -2.309], [0.0, 3.265, -2.309], [4.618, 2.177, -2.309], [3.079, 7.619, -2.309], [4.618, 6.531, -2.309], [3.079, 3.265, -2.309], [3.079, 4.354, -0.77], [1.539, 1.088, -0.77], [3.079, 0.0, -0.77], [1.539, 5.442, -0.77], [6.157, 4.354, -0.77], [4.618, 1.088, -0.77], [6.157, 0.0, -0.77], [4.618, 5.442, -0.77], [4.618, 6.531, 0.77], [3.079, 3.265, 0.77], [4.618, 2.177, 0.77], [3.079, 7.619, 0.77], [1.539, 6.531, 0.77], [0.0, 3.265, 0.77], [1.539, 2.177, 0.77], [0.0, 7.619, 0.77], [0.0, 0.0, 2.309], [4.618, 5.442, 2.309], [0.0, 4.354, 2.309], [4.618, 1.088, 2.309], [3.079, 0.0, 2.309], [1.539, 5.442, 2.309], [3.079, 4.354, 2.309], [1.539, 1.088, 2.309], [1.539, 2.177, 3.848], [0.0, 7.619, 3.848], [1.539, 6.531, 3.848], [0.0, 3.265, 3.848], [4.618, 2.177, 3.848], [3.079, 7.619, 3.848], [4.618, 6.531, 3.848], [3.079, 3.265, 3.848], [3.079, 4.34, 5.417], [1.54, 1.111, 5.392], [3.079, 0.018, 5.376], [1.54, 5.418, 5.378], [0.001, 4.341, 5.416], [4.618, 1.111, 5.391], [0.0, 0.018, 5.376], [4.618, 5.418, 5.378], [3.08, 7.589, 6.842], [0.001, 7.589, 6.842], [4.619, 6.527, 6.898], [1.541, 6.527, 6.898], [4.619, 2.163, 6.982], [1.54, 2.163, 6.982], [0.001, 3.275, 7.005], [3.079, 3.274, 7.006], [4.619, 0.968, 8.433], [1.541, 0.968, 8.433], [0.002, 8.566, 8.446], [3.08, 8.566, 8.446], [4.619, 5.572, 8.516], [1.54, 5.572, 8.516], [-0.001, 4.294, 8.662], [3.078, 4.294, 8.662], [0.006, 6.481, 10.001], [3.085, 6.481, 10.001], [1.543, 2.19, 10.114], [4.622, 2.19, 10.114], [0.004, 3.98, 11.305], [3.083, 3.98, 11.305], [4.621, 8.393, 11.31], [1.542, 8.393, 11.31], [4.623, 5.645, 11.361], [1.544, 5.645, 11.361], [3.082, 1.314, 11.395], [0.003, 1.314, 11.395], [0.005, 6.562, 12.716], [3.084, 6.562, 12.716], [4.622, 2.22, 12.799], [1.544, 2.22, 12.799], [1.543, 4.627, 13.655], [4.622, 4.627, 13.655], [3.083, 0.247, 13.609], [0.004, 0.247, 13.609], [1.543, 7.126, 15.015], [4.621, 7.126, 15.015], [3.081, 2.762, 15.042], [0.003, 2.762, 15.042], [1.544, 1.139, 15.005], [4.622, 1.139, 15.005], [3.083, 5.512, 15.012], [0.004, 5.512, 15.012], [1.544, 4.638, 16.397], [4.623, 4.638, 16.397], [3.083, 0.285, 16.388], [0.005, 0.285, 16.388], [1.546, 2.219, 17.337], [4.625, 2.219, 17.337], [3.086, 6.577, 17.322], [0.007, 6.577, 17.322], [1.543, 8.432, 18.698], [4.622, 8.432, 18.698], [3.083, 4.096, 18.695], [0.004, 4.096, 18.695], [1.546, 5.706, 18.7], [4.624, 5.706, 18.7], [3.084, 1.328, 18.698], [0.006, 1.328, 18.698], [1.545, 2.22, 20.058], [4.624, 2.22, 20.058], [3.085, 6.579, 20.079], [0.006, 6.579, 20.079], [1.546, 4.638, 20.992], [4.625, 4.638, 20.992], [3.086, 0.287, 21.006], [0.007, 0.287, 21.006], [1.545, 7.132, 22.381], [4.624, 7.132, 22.381], [3.084, 2.768, 22.348], [0.006, 2.768, 22.348], [1.547, 1.144, 22.39], [4.625, 1.144, 22.39], [3.086, 5.518, 22.378], [0.007, 5.518, 22.378], [1.547, 4.638, 23.731], [4.625, 4.638, 23.732], [3.086, 0.254, 23.788], [0.008, 0.254, 23.788]]}, "structure_relaxed_in_r2scan": {"lattice_angstrom": [[6.157, 0.0, 0.0], [0.0, 8.707, 0.0], [-1.539, -2.177, 37.405]], "species": ["Re", "Re", "Re", "Re", "B", "B", "B", "B", "Re", "Re", "Re", "Re", "Re", "Re", "Re", "Re", "Si", "Si", "C", "C", "Si", "Si", "C", "C", "C", "C", "Si", "Si", "Si", "Si", "C", "C", "Si", "C", "Si", "C", "Si", "C", "Si", "C", "Si", "C", "Si", "C", "Si", "C", "Si", "C", "Si", "C", "Si", "C", "Si", "C", "Si", "C", "Si", "C", "Si", "C", "Si", "C", "Si", "C", "Si", "C", "Si", "C", "Si", "C", "Si", "C", "Si", "C", "Si", "C", "Si", "C", "Si", "C", "Si", "C", "Si", "C", "Si", "C", "Si", "C", "Si", "C", "Si", "C", "Si", "C", "Si", "C", "C", "C", "Si", "Si", "Si", "Si", "C", "C", "C", "C", "Si", "Si", "C", "C", "Si", "Si", "Re", "Re", "Re", "Re", "Re", "Re", "Re", "Re", "B", "B", "B", "B", "Re", "Re", "Re", "Re", "Re", "Re", "Re", "Re", "Re", "Re", "Re", "Re", "B", "B", "B", "B", "Re", "Re", "Re", "Re", "Re", "Re", "Re", "Re", "Re", "Re", "Re", "Re", "B", "B", "B", "B", "Re", "Re", "Re", "Re", "Re", "Re", "Re", "Re", "Re", "Re", "Re", "Re", "B", "B", "B", "B", "Re", "Re", "Re", "Re"], "cartesian_positions_angstrom": [[-0.0, 4.304, -12.864], [3.078, 4.304, -12.864], [1.539, -0.055, -12.762], [4.617, -0.055, -12.762], [1.539, 3.437, -11.372], [4.617, 3.437, -11.372], [3.078, 7.756, -11.371], [-0.0, 7.756, -11.371], [3.078, 1.803, -11.401], [-0.001, 1.803, -11.401], [4.617, 6.088, -11.321], [1.539, 6.088, -11.321], [-0.0, 4.224, -10.165], [3.078, 4.224, -10.165], [4.617, 8.666, -10.064], [1.539, 8.666, -10.064], [1.539, 6.554, -8.639], [4.617, 6.553, -8.639], [3.078, 7.773, -8.516], [-0.0, 7.773, -8.517], [1.539, 2.024, -8.451], [4.617, 2.024, -8.451], [-0.0, 3.134, -8.421], [3.078, 3.134, -8.422], [4.617, 5.465, -7.029], [1.538, 5.465, -7.029], [3.078, 4.349, -6.98], [-0.001, 4.349, -6.98], [-0.0, -0.0, -6.874], [3.078, 0.002, -6.874], [4.618, 1.055, -6.839], [1.538, 1.056, -6.839], [4.618, 6.515, -5.41], [3.079, 3.291, -5.399], [4.617, 2.192, -5.375], [3.078, 7.585, -5.378], [1.539, 6.514, -5.411], [6.157, 3.29, -5.399], [1.54, 2.192, -5.375], [6.157, 7.584, -5.378], [0.0, 0.0, -3.848], [4.618, 5.442, -3.848], [0.0, 4.354, -3.848], [4.618, 1.088, -3.848], [3.079, 0.0, -3.848], [1.539, 5.442, -3.848], [3.079, 4.354, -3.848], [1.539, 1.088, -3.848], [1.539, 2.177, -2.309], [0.0, 7.619, -2.309], [1.539, 6.531, -2.309], [0.0, 3.265, -2.309], [4.618, 2.177, -2.309], [3.079, 7.619, -2.309], [4.618, 6.531, -2.309], [3.079, 3.265, -2.309], [3.079, 4.354, -0.77], [1.539, 1.088, -0.77], [3.079, 0.0, -0.77], [1.539, 5.442, -0.77], [6.157, 4.354, -0.77], [4.618, 1.088, -0.77], [6.157, 0.0, -0.77], [4.618, 5.442, -0.77], [4.618, 6.531, 0.77], [3.079, 3.265, 0.77], [4.618, 2.177, 0.77], [3.079, 7.619, 0.77], [1.539, 6.531, 0.77], [0.0, 3.265, 0.77], [1.539, 2.177, 0.77], [0.0, 7.619, 0.77], [0.0, 0.0, 2.309], [4.618, 5.442, 2.309], [0.0, 4.354, 2.309], [4.618, 1.088, 2.309], [3.079, 0.0, 2.309], [1.539, 5.442, 2.309], [3.079, 4.354, 2.309], [1.539, 1.088, 2.309], [1.539, 2.177, 3.848], [0.0, 7.619, 3.848], [1.539, 6.531, 3.848], [0.0, 3.265, 3.848], [4.618, 2.177, 3.848], [3.079, 7.619, 3.848], [4.618, 6.531, 3.848], [3.079, 3.265, 3.848], [3.078, 4.336, 5.412], [1.539, 1.111, 5.398], [3.078, 0.014, 5.376], [1.539, 5.406, 5.376], [-0.0, 4.336, 5.412], [4.618, 1.112, 5.398], [-0.0, 0.013, 5.376], [4.617, 5.406, 5.376], [3.078, 7.584, 6.839], [-0.0, 7.584, 6.839], [4.617, 6.529, 6.875], [1.539, 6.529, 6.875], [4.618, 2.168, 6.981], [1.539, 2.168, 6.981], [-0.0, 3.285, 7.028], [3.078, 3.285, 7.028], [4.618, 0.951, 8.422], [1.539, 0.951, 8.421], [-0.0, 8.549, 8.452], [3.078, 8.549, 8.452], [4.618, 5.589, 8.515], [1.539, 5.589, 8.515], [-0.0, 4.367, 8.642], [3.078, 4.367, 8.642], [-0.0, 6.481, 10.063], [3.078, 6.481, 10.063], [1.539, 2.048, 10.164], [4.618, 2.048, 10.164], [-0.0, 3.909, 11.324], [3.078, 3.909, 11.324], [4.618, 8.327, 11.396], [1.539, 8.327, 11.396], [4.617, 5.574, 11.373], [1.539, 5.574, 11.373], [3.078, 1.254, 11.368], [-0.0, 1.254, 11.368], [-0.001, 6.472, 12.762], [3.078, 6.472, 12.762], [4.617, 2.122, 12.86], [1.539, 2.122, 12.86], [1.539, 4.527, 13.574], [4.617, 4.527, 13.574], [3.078, 0.167, 13.604], [-0.0, 0.167, 13.604], [1.539, 7.013, 15.038], [4.617, 7.013, 15.038], [3.078, 2.676, 15.038], [-0.0, 2.675, 15.038], [1.539, 1.016, 15.064], [4.617, 1.016, 15.064], [3.078, 5.351, 15.026], [-0.0, 5.351, 15.026], [1.539, 4.52, 16.429], [4.617, 4.52, 16.429], [3.078, 0.164, 16.427], [-0.0, 0.164, 16.427], [1.539, 2.136, 17.34], [4.617, 2.136, 17.34], [3.078, 6.485, 17.291], [-0.0, 6.485, 17.291], [1.539, 8.328, 18.702], [4.617, 8.328, 18.702], [3.078, 4.019, 18.702], [-0.0, 4.019, 18.702], [1.539, 5.659, 18.702], [4.617, 5.659, 18.702], [3.078, 1.278, 18.704], [-0.0, 1.278, 18.704], [1.539, 2.137, 20.069], [4.617, 2.137, 20.069], [3.078, 6.487, 20.117], [-0.001, 6.487, 20.117], [1.539, 4.525, 20.968], [4.617, 4.525, 20.968], [3.078, 0.167, 20.977], [-0.0, 0.167, 20.977], [1.539, 7.014, 22.368], [4.617, 7.014, 22.368], [3.078, 2.685, 22.366], [-0.0, 2.685, 22.366], [1.539, 1.024, 22.339], [4.617, 1.024, 22.339], [3.078, 5.35, 22.379], [-0.0, 5.35, 22.379], [1.539, 4.532, 23.837], [4.617, 4.532, 23.837], [3.078, 0.171, 23.797], [-0.0, 0.171, 23.797]]}}], "run_times": ["structure search with the learned potential PET-MAD (176 atoms): 1,102 s on 16 vCPUs (AMD EPYC).", "r²SCAN relaxation in our DFT code (176 atoms): 508 s on 16 vCPUs (Intel Xeon).", "r²SCAN single point in our DFT code (176 atoms): 874 s on 16 vCPUs (Intel Xeon)."]}